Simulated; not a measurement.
{"formula": "Ge7F16", "space_group": "Cc", "property": "electric field gradients and quadrupole couplings", "method": {"name": "r²SCAN+rVV10", "program": "dft", "known_error": "In our tests on 74 crystals, 83 quadrupole couplings of various elements lay typically 10% from the measured ones, and within 25% four times in five, though small ones can be far off."}, "notes": ["The gradients are for atoms at rest. Vzz is the tensor's principal value of largest size. A coupling is the size of eQVzz/h, for the isotope's tabulated quadrupole moment Q (Stone, IAEA, INDC(NDS)-0833, 2021). A site's number counts its element's sites in the structure's order.", "The remaining notes are on the crystal's structure and ground state.", "The gap of a halide in r²SCAN+rVV10 is typically 25 to 35% too narrow, by our tests."], "structure": {"cell": {"a": 17.753, "b": 7.405, "c": 10.041, "beta": 89.93}, "sites": [["Ge", "4a", 0, 0.0583, 0], ["Ge", "4a", 0.0712, 0.4144, 0.6649], ["Ge", "4a", 0.1373, 0.1462, 0.2889], ["Ge", "4a", 0.2181, 0.3239, 0.95], ["Ge", "4a", 0.282, 0.1679, 0.5973], ["Ge", "4a", 0.3529, 0.3911, 0.2349], ["Ge", "4a", 0.4257, 0.0692, 0.8897], ["F", "4a", 0.0624, 0.1428, 0.4365], ["F", "4a", 0.069, 0.3287, 0.2165], ["F", "4a", 0.0784, 0.0234, 0.7126], ["F", "4a", 0.138, 0.4568, 0.9039], ["F", "4a", 0.1598, 0.143, 0.0077], ["F", "4a", 0.2186, 0.4269, 0.1117], ["F", "4a", 0.2189, 0.2257, 0.7831], ["F", "4a", 0.2802, 0.4941, 0.3898], ["F", "4a", 0.3004, 0.1954, 0.9901], ["F", "4a", 0.338, 0.023, 0.7026], ["F", "4a", 0.3481, 0.3659, 0.6574], ["F", "4a", 0.3734, 0.136, 0.4486], ["F", "4a", 0.4312, 0.4956, 0.3457], ["F", "4a", 0.4464, 0.3779, 0.0875], ["F", "4a", 0.4896, 0.1147, 0.292], ["F", "4a", 0.4931, 0.0079, 0.0452]], "relaxed_in": "r²SCAN+rVV10", "starting_structure": "a calculated one from the Materials Project"}, "values": {"sites": {"Ge1": {"Vzz_1e21_V_per_m2": -16.8, "asymmetry": 0.2, "Vzz_axis": "at 32° to its shortest bond (to F)", "isotope": "73Ge", "quadrupole_coupling_size_MHz": 79.8, "highest_NQR_line_MHz": 13.3}, "Ge2": {"Vzz_1e21_V_per_m2": -14.4, "asymmetry": 0.15, "Vzz_axis": "at 48° to its shortest bond (to F)", "isotope": "73Ge", "quadrupole_coupling_size_MHz": 68.1, "highest_NQR_line_MHz": 11.3}, "Ge3": {"Vzz_1e21_V_per_m2": -21.1, "asymmetry": 0.28, "Vzz_axis": "at 29° to its shortest bond (to F)", "isotope": "73Ge", "quadrupole_coupling_size_MHz": 100, "highest_NQR_line_MHz": 16.6}, "Ge4": {"Vzz_1e21_V_per_m2": -2.65, "asymmetry": 0.21, "Vzz_axis": "towards a neighbouring F", "isotope": "73Ge", "quadrupole_coupling_size_MHz": 12.5, "highest_NQR_line_MHz": 2.08}, "Ge5": {"Vzz_1e21_V_per_m2": -21.4, "asymmetry": 0.26, "Vzz_axis": "at 22° to its shortest bond (to F)", "isotope": "73Ge", "quadrupole_coupling_size_MHz": 101, "highest_NQR_line_MHz": 16.8}, "Ge6": {"Vzz_1e21_V_per_m2": -11.7, "asymmetry": 0.3, "Vzz_axis": "at 40° to its shortest bond (to F)", "isotope": "73Ge", "quadrupole_coupling_size_MHz": 55.4, "highest_NQR_line_MHz": 9.16}, "Ge7": {"Vzz_1e21_V_per_m2": -15.6, "asymmetry": 0.16, "Vzz_axis": "at 25° to its shortest bond (to F)", "isotope": "73Ge", "quadrupole_coupling_size_MHz": 74.1, "highest_NQR_line_MHz": 12.3}, "F1": {"Vzz_1e21_V_per_m2": 11.5, "asymmetry": 0.49}, "F2": {"Vzz_1e21_V_per_m2": 12.5, "asymmetry": 0.25}, "F3": {"Vzz_1e21_V_per_m2": 10.6, "asymmetry": 0.34}, "F4": {"Vzz_1e21_V_per_m2": 13.5, "asymmetry": 0.15}, "F5": {"Vzz_1e21_V_per_m2": 13.0, "asymmetry": 0.16}, "F6": {"Vzz_1e21_V_per_m2": 13.0, "asymmetry": 0.12}, "F7": {"Vzz_1e21_V_per_m2": 14.7, "asymmetry": 0.17}, "F8": {"Vzz_1e21_V_per_m2": 14.7, "asymmetry": 0.22}, "F9": {"Vzz_1e21_V_per_m2": 14.1, "asymmetry": 0.0}, "F10": {"Vzz_1e21_V_per_m2": 11.8, "asymmetry": 0.1}, "F11": {"Vzz_1e21_V_per_m2": 13.6, "asymmetry": 0.22}, "F12": {"Vzz_1e21_V_per_m2": 11.2, "asymmetry": 0.43}, "F13": {"Vzz_1e21_V_per_m2": 13.0, "asymmetry": 0.26}, "F14": {"Vzz_1e21_V_per_m2": 10.9, "asymmetry": 0.36}, "F15": {"Vzz_1e21_V_per_m2": 11.5, "asymmetry": 0.43}, "F16": {"Vzz_1e21_V_per_m2": 13.0, "asymmetry": 0.13}}}, "ground_state": {"method": "r²SCAN+rVV10", "program": "dft", "energy_above_hull_meV_per_atom": 9, "magnetic_order": "none"}, "notes_on_the_results": {"notes": ["By Löwdin's projections, Ge1's p orbital along the axis of Vzz holds 0.54 electrons, and the two across it 0.32 each on average; Ge3's p orbital along the axis of Vzz holds 0.59 electrons, and the two across it 0.32 each on average; Ge5's p orbital along the axis of Vzz holds 0.56 electrons, and the two across it 0.33 each on average. These counts move charge from anions to cations, so they compare only between sites with like neighbours, and to about 0.03 electron. In our tests such counts followed large changes of a gradient, but not always those of about 10%."]}, "run_times": {"this_property": ["r²SCAN+rVV10 single point with electric field gradients (46 atoms, 60 k-points): 55 s on 16 vCPUs (AMD EPYC).", "r²SCAN+rVV10 single point (46 atoms, 60 k-points): 72 s on 16 vCPUs (AMD EPYC).", "Together these used 34 vCPU-minutes."]}}